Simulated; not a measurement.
{"series": "A radical breaks one of a surface atom's bonds (the etchant: F; the surface: Si(110), with one F on each top Si atom; the site: 1; the atom's end groups: F; the atom's bonds to the solid: 3; the atom that the radical attacks: the reacting one; the kind of bond: one to the solid)", "what_changes": "the bond", "about": "These values are gathered from the members' own records, and the series may have further members that aren't given here. A pair of members is compared in the methods that have both. The methods disagree on it if two put it in opposite orders, each by more than any stated margin, and it's otherwise too close to tell if one is within that margin. Signs are counted likewise. A percentage is null where the mean size is within the margin. Agreement between methods doesn't show that they're right.", "quantities": [{"quantity": "the reaction energy, in eV", "methods_and_checks": [{"for": ["to *Si (a back bond)"], "about": "Plane-wave PAW DFT on slabs in the DFT code, with no zero-point terms. A learned potential proposed the structures, r²SCAN+rVV10 converged them, and any other method is a single point on those. For five abstractions of H from silanes and germane by H or Br atoms in the gas, whose measured activation energies are 0.03 to 0.22 eV, r²SCAN+rVV10 and HSE06-D3(BJ) gave no barrier, and CCSD(T) on r²SCAN+rVV10's paths was 67% too low, so all missed our mark. The highest step of one atom's removal didn't predict the measured activation energies of eight whole etches of Si and SiO₂, and missed our mark. Three of those, all by halogens or their atoms, had a stage for which no path to a stable product was found, and the other five were off by 0.8 eV on average (about 80%). RPBE has no dispersion term, so can put a state that dispersion binds, as it does a large adsorbed molecule, far too high. The methods' agreement is therefore also counted without it. A value “on a cluster” is a hybrid's on the slab, corrected to the named method on a cluster that is cut from it, and so isn't independent of that hybrid's."}, {"for": ["to *SiF (a chain bond)"], "about": "Plane-wave PAW DFT on slabs in the DFT code, with no zero-point terms. A learned potential proposed the structures, r²SCAN+rVV10 converged them, and any other method is a single point on those. For five abstractions of H from silanes and germane by H or Br atoms in the gas, whose measured activation energies are 0.03 to 0.22 eV, r²SCAN+rVV10 and HSE06-D3(BJ) gave no barrier, and CCSD(T) on r²SCAN+rVV10's paths was 67% too low, so all missed our mark. The highest step of one atom's removal didn't predict the measured activation energies of eight whole etches of Si and SiO₂, and missed our mark. Three of those, all by halogens or their atoms, had a stage for which no path to a stable product was found, and the other five were off by 0.8 eV on average (about 80%). RPBE has no dispersion term, so can put a state that dispersion binds, as it does a large adsorbed molecule, far too high. The methods' agreement is therefore also counted without it."}], "members": [{"member": "to *Si (a back bond)", "note": "Its own record lists a doubt.", "r²SCAN+rVV10": -3.58, "CCSD(T) on a cluster": -3.42, "HSE06-D3(BJ)": -3.32, "rev-vdW-DF2": -3.67, "RPBE": -3.21, "ωB97M-V on a cluster": -3.45}, {"member": "to *SiF (a chain bond)", "note": "Its own record lists a doubt. A search for the etchant's first reaction there has a record of its own. It ends as Si49–F85–Si58, with the radical bridging the two atoms whose bond has parted.", "r²SCAN+rVV10": -2.93, "HSE06-D3(BJ)": -2.58, "rev-vdW-DF2": -3.04, "RPBE": -2.32}], "agreement": {"margin": 0.03, "all methods but CCSD(T) on a cluster and RPBE and ωB97M-V on a cluster": {"on_each_member's_sign": {"agree": 2, "disagree": 0}, "on_each_pair's_order": {"agree": 1, "disagree": 0}}, "all methods": {"on_each_member's_sign": {"agree": 2, "disagree": 0}, "on_each_pair's_order": {"agree": 1, "disagree": 0}}, "HSE06-D3(BJ) against r²SCAN+rVV10": {"on_each_member's_sign": {"agree": 2, "disagree": 0}, "on_each_pair's_order": {"agree": 1, "disagree": 0}, "mean_difference": 0.305, "mean_absolute_difference_as_percent_of_the_mean_size": 9.4, "mean_absolute_difference_in_changes_between_members_as_percent_of_their_mean_size": 13.8}, "rev-vdW-DF2 against r²SCAN+rVV10": {"on_each_member's_sign": {"agree": 2, "disagree": 0}, "on_each_pair's_order": {"agree": 1, "disagree": 0}, "mean_difference": -0.1, "mean_absolute_difference_as_percent_of_the_mean_size": 3.1, "mean_absolute_difference_in_changes_between_members_as_percent_of_their_mean_size": 3.1}, "RPBE against r²SCAN+rVV10": {"on_each_member's_sign": {"agree": 2, "disagree": 0}, "on_each_pair's_order": {"agree": 1, "disagree": 0}, "mean_difference": 0.49, "mean_absolute_difference_as_percent_of_the_mean_size": 15.1, "mean_absolute_difference_in_changes_between_members_as_percent_of_their_mean_size": 36.9}}}]}